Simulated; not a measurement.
{"formula": "IrAl", "space_group": "Pm-3m", "property": "relaxed structure and ground state", "method": {"name": "PBEsol", "program": "dft", "in_general": "The crystal is relaxed with density functional theory in a plane-wave PAW code, using PBEsol, a GGA functional, with spin. DFT starts from a learned potential's guess (PET-MAD or PET-OMat) where that lies near the starting structure, and from the starting structure too where the guess goes far. A few collinear magnetic orders are tried wherever a moment survives, and the relaxation keeps the starting symmetry unless such an order lowers it. All this is at 0 K, for perfectly ordered crystals, without zero-point energy, spin–orbit coupling, a Hubbard U or long-range dispersion forces."}, "values": {"volume_Å3_per_atom": 13.36, "density_g_per_cm3": 13.63, "formation_energy_eV_per_atom": -0.926, "band_gap_eV": 0.0, "magnetic_order": "none"}, "structure": {"cell": {"a": 2.989}, "sites": [["Ir", "1a", 0, 0, 0], ["Al", "1b", 0.5, 0.5, 0.5]], "relaxed_in": "PBEsol", "starting_structure": "a calculated one from the Open Quantum Materials Database", "before_relaxation": {"space_group": "Pm-3m", "cell": {"a": 2.998}, "sites": [["Ir", "1a", 0, 0, 0], ["Al", "1b", 0.5, 0.5, 0.5]]}}, "notes_on_the_results": {"notes": ["Relaxed IrAl: space group Pm-3m, 2 atoms in the primitive cell, 13.36 Å³ per atom, 13.63 g/cm³", "Neighbours: Ir has 8 Al at 2.59 Å and 6 Ir at 2.99 Å. Al has 8 Ir at 2.59 Å and 6 Al at 2.99 Å.", "Formation energy: −0.926 eV per atom, from fcc Ir (space group Fm-3m) and fcc Al (space group Fm-3m).", "Magnetism: no moments. No lower state came from starting with parallel spins.", "Band gap (PBEsol): none, so it is a metal. Its electrons could fill whole bands, but these overlap the next by at least 1.67 eV. The density of states at the Fermi level, averaged over about 0.1 eV, is 0.20 per eV per atom."]}, "run_times": {"this_calculation": ["The learned potential PET-MAD, first guess at the structure, which DFT may not use (2 atoms): 12 s on 4 vCPUs (AMD EPYC).", "PBEsol single point, 4 runs (2 atoms): from 4 s (500 k-points, spin-polarised) to 11 s (2,048 k-points, light settings) on 4 vCPUs (Intel Xeon), summing to 35 s.", "PBEsol relaxation, 2 runs (2 atoms): 18 s (3,456 k-points, 5 steps) and 18 s (8,788 k-points, 4 steps) on 4 vCPUs (Intel Xeon).", "PBEsol single point with band energies (2 atoms, 1,458 k-points, bands at 288 k-points): 9 s on 4 vCPUs (Intel Xeon).", "Together these used 6.1 vCPU-minutes."]}}